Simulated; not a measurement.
{"formula": "CaZnF4", "space_group": "Cmc2_1", "property": "relaxed structure and formation energy", "method": {"name": "r²SCAN", "program": "dft", "known_error": "On oxides and halides in our tests, it missed measured formation enthalpies by 0.07 eV per atom and volumes by 1% on average. Its competing phases and elements may have used any of our builds. Put on one zero, their energies agreed within 0.13 meV per atom in nine of ten, but about one magnetic run in fifty ended in another state."}, "notes": ["A learned potential took the relaxation's first steps, and DFT finished it. No distortion of lower symmetry was looked for, except any that an order of spins or orbitals brings, so the crystal may be unstable against one.", "The hull is built from a list of measured and predicted phases of these elements, in the same method. Most of those were relaxed by a learned potential and then loosely by DFT, which in a few left the potential's cell as it was.", "A label such as F1 counts that element's sites, in the structure's order.", "The formation energy is relative to fcc Ca, hcp Zn and F₂ molecules.", "The gap of a halide in r²SCAN is typically 25 to 35% too narrow, by our tests."], "structure": {"cell": {"a": 3.881, "b": 14.765, "c": 5.358}, "sites": [["Ca", "4a", 0, 0.1755, 0], ["Zn", "4a", 0, 0.4172, 0.0588], ["F", "4a", 0, 0.0991, 0.6038], ["F", "4a", 0, 0.2931, 0.2745], ["F", "4a", 0, 0.3305, 0.771], ["F", "4a", 0, 0.4602, 0.4254]], "relaxed_in": "r²SCAN", "before_relaxation": {"source": "a calculated one from the Alexandria database", "space_group": "Cmc2_1", "cell": {"a": 3.923, "b": 15.172, "c": 5.453}, "sites": [["Ca", "4a", 0, 0.1781, 0], ["Zn", "4a", 0, 0.4185, 0.0589], ["F", "4a", 0, 0.1011, 0.6107], ["F", "4a", 0, 0.2922, 0.2774], ["F", "4a", 0, 0.3321, 0.7714], ["F", "4a", 0, 0.4608, 0.4239]]}}, "values": {"formation_energy_eV_per_atom": -3.354, "energy_above_hull_meV_per_atom": 64, "cohesive_energy_eV_per_atom": 4.53, "band_gap_eV": 5.11, "gap_is_direct": false, "least_direct_gap_eV": 5.45, "density_g_per_cm3": 3.93, "volume_Å3_per_atom": 12.79, "magnetic_order": "none", "dimensions_of_bonding": 3, "is_polar": true, "nearest_neighbours_Å": {"Zn–F": 1.95, "Ca–F": 2.27}, "neighbours": {"Ca": "9 F at 2.27 to 2.82 Å", "Zn": "6 F at 1.95 to 2.17 Å [ZnF₆ octahedron, uneven bonds, angles 76 to 108°]", "F1": "2 Zn at 1.97 Å (160° apart) and 1 Ca at 2.40 Å", "F2": "1 Zn at 2.17 Å and 3 Ca (1 at 2.27 and 2 at 2.33 Å)", "F3": "1 Zn at 2.00 Å and 3 Ca (2 at 2.43 and 1 at 2.60 Å)", "F4": "2 Zn at 1.95 and 2.06 Å (129° apart) and 2 Ca at 2.82 Å"}, "shortest_distances_of_other_pairs_Å": {"Ca–Zn": 3.35, "Zn–Zn": 3.63, "Ca–Ca": 3.88}, "lowest_mixture_of_other_formulas": [{"formula": "CaF2", "space_group": "Fm-3m", "share_of_atoms": 0.5, "formation_energy_eV_per_atom": -4.245, "structure_is_from": "the Materials Project"}, {"formula": "ZnF2", "space_group": "P4_2/mnm", "share_of_atoms": 0.5, "formation_energy_eV_per_atom": -2.591, "structure_is_from": "the Materials Project"}], "energy_above_that_mixture_meV_per_atom": 64}, "measured": ["Measured on CaZnF4 (I41/a): volume 13.00 Å³/atom (diffraction)."], "notes_on_the_results": {"notes": ["Through its 9 F, Ca shares faces with 2 Ca and 2 Zn, edges with 4 Ca and 1 Zn, and corners with 4 Zn. Through its 6 F, Zn shares faces with 2 Ca, an edge with 1 Ca, and corners with 4 Ca and 4 Zn (Zn–F–Zn 129 to 160°).", "Another structure of this formula, a measured one (COD 1529060) in space group I4_1/a, lies 52 meV per atom below the crystal. That structure has a formation energy of −3.405 eV per atom and 12.7 Å³ per atom, and is listed with 12 atoms in its primitive cell. On its own mesh of k-points, that structure's gap is 6.0 eV in r²SCAN.", "The relaxed crystal is itself among the listed phases, one built by analogy with a form of BaZnF₄.", "No moments survive from a start with parallel spins.", "The band gap is indirect, from a point near k = (0.5, 0.1, 0.2) to Γ. The least direct gap lies at Γ. Here k is in the reciprocal axes of the conventional cell."]}, "run_times": {"relaxation_and_ground_state": ["The learned potential PET-MAD, first guess at the structure, which DFT may not use (12 atoms): 12 s on 4 vCPUs (AMD EPYC).", "r²SCAN single point, 2 runs (12 atoms): 23 s (72 k-points, spin-polarised) and 25 s (288 k-points) on 4 vCPUs (Intel Xeon).", "r²SCAN relaxation (12 atoms, 72 k-points, 5 steps): 29 s on 4 vCPUs (Intel Xeon).", "r²SCAN single point with band energies, 3 runs (12 atoms, 72 k-points): from 13 s (bands at 19 k-points) to 38 s (bands at 103 k-points) on 4 vCPUs (Intel Xeon), summing to 65 s.", "Together these used 10 vCPU-minutes."]}}